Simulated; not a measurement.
{"formula": "BaAgAsS4", "space_group": "I-4", "property": "point defect", "of": {"defect": "Ba vacancy"}, "method": {"name": "r²SCAN+rVV10 supercell at one k-point, searched from several starting structures in PBEsol, corrected for its size, and set against HSE06's band edges", "program": "VASP 6.6.1, with our DFT code for the band edges and the permittivity, and pydefect 0.10.1 for the correction"}, "notes": ["The remaining notes are on the crystal's structure and ground state.", "r²SCAN+rVV10 puts Cu's and Ag's filled d levels too high, so such a compound's gap is typically 0.6 to 1.1 eV too narrow, and can close."], "caution": "Some of these results are doubtful; see the notes after them.", "values": {"stable_charges": null, "transition_levels": null, "formation_energy_with_fermi_level_at_valence_band_top_eV": null, "formation_energy_with_fermi_level_in_mid_gap_eV": null}, "structure": {"cell": {"a": 7.256, "c": 7.755}, "sites": [["Ag", "2a", 0, 0, 0], ["Ba", "2b", 0, 0, 0.5], ["As", "2c", 0, 0.5, 0.25], ["S", "8g", 0.1526, 0.2802, 0.121]], "relaxed_in": "r²SCAN+rVV10", "starting_structure": "a calculated one from the Alexandria database"}, "ground_state": {"method": "r²SCAN+rVV10", "program": "our DFT code", "energy_above_hull_meV_per_atom": 133, "magnetic_order": "none"}, "notes_on_the_results": {"notes": ["By its imaginary polar vibration the perfect crystal would distort at 0 K, and these numbers are for the undistorted form.", "Charges from +2 to −2 were calculated, in a supercell of 56 atoms whose images lie 12.9 Å apart. There, at one mean-value k-point, away from Γ, VASP relaxed ten defect structures with PBEsol, and then, with r²SCAN+rVV10, the best at each charge that the defect held. A relaxation stops, often at its first step in the second functional, once it is predicted to gain under 4 meV more in the first or 8 meV in the second, and that gain is counted. One that runs out of steps may have up to 50 meV left. The size correction (after Kumagai and Oba) uses a static permittivity taken as 13 to 28 by axis. In our DFT code's perturbation theory with r²SCAN a polar vibration is imaginary, at 27i cm⁻¹, so the crystal has no static permittivity of its own, and that vibration is taken as real and very soft.", "The band edges are HSE06's, by our DFT code, 2.6 eV apart. Aligned by the mean electrostatic potential, HSE06's valence-band top lies 0.41 eV below r²SCAN+rVV10's, and its conduction-band bottom 0.35 eV above r²SCAN+rVV10's, whose gap is 1.84 eV with the supercell's settings. Unless it is said below, a deep level stays put while those edges move, so its depth changes by that edge's shift.", "The defect's levels aren't settled, since at a charge of 0 and −2 the whole cell rearranged. Started from the same rearrangement, the perfect supercell falls by 0.96 eV in PBEsol, so at the search's rough settings the crystal itself isn't stable.", "These further numbers aren't settled. States at a charge of 0 and −2 aren't counted, since the whole cell rearranged. If they are counted, then by r²SCAN+rVV10's own states, at 0 and −2, (0/−2) lies 0.29 eV above the valence-band top. A rearranged cell's energy may include the 0.96 eV that the perfect supercell gains too. The formation energy in mid-gap is then −1.99 eV, under the conditions of growth that favour the defect most."], "on_the_method": {"known_error": "This sort of defect wasn't checked systematically, but donors' levels deeper than 0.1 eV were 0.4 eV from measured ones on average, and anion vacancies' 0.6 eV; formation energies were 0.5 eV off for Schottky and Frenkel pairs, nearly all in halides, and a like calculation of neutral oxygen vacancies was 0.8 eV off."}}, "run_times": {"this_property": ["Our DFT code, r²SCAN single point, 2 runs (7 atoms): 9 s (4×4×4 k-mesh) and 11 s (192 k-points) on 4 vCPUs (AMD EPYC).", "Our DFT code, r²SCAN single point with band energies, 4 runs (7 atoms): from 10 s (4×4×4 k-mesh, bands at 13 k-points) to 16 s (4×4×4 k-mesh, bands at 42 k-points) on 4 vCPUs, summing to 48 s.", "Our DFT code, HSE06 single point with band energies (7 atoms, 4×4×4 k-mesh, bands at 3 k-points): 46 s on 16 vCPUs (Intel Xeon).", "Our DFT code, r²SCAN DFPT Γ-point phonons, permittivity and Born charges with their ground state (7 atoms, 72 k-points, further k-points of its own for the field's response): 49 s on 16 vCPUs (Intel Xeon).", "Our DFT code, r²SCAN DFPT Γ-point phonons with their ground state (7 atoms, 288 k-points): 42 s on 16 vCPUs (Intel Xeon).", "pydefect, finite-size charge corrections, 4 runs: 2 s each on 4 vCPUs (AMD EPYC), summing to 8 s.", "Its runs, timed or not, include those on the perfect crystal, and any on an element, but not those behind its hull of competing phases."]}}